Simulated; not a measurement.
{"formula": "LiFe(SO4)F", "space_group": "P-1", "property": "altermagnetism and spin splitting", "method": {"name": "r²SCAN+U (U = 2.5 eV on Fe)", "program": "dft", "known_error": "Its classing of a given order agreed with a second analysis for all 137 antiferromagnets in our tests, so it is as sure as the calculated order and structure."}, "notes": ["In the calculated order, spins are opposed in all of the Fe1–Fe2 pairs at 3.62 Å and in none of the Fe1–Fe1 pairs at 5.16 Å. An element's sites are numbered as they come in the structure. The real crystal's pattern can be another.", "The remaining notes are on the crystal's structure and ground state.", "In our tests on oxides, the gap in r²SCAN with a U missed measured ones by 0.5 eV on average, and was about as often too wide as too narrow.", "r²SCAN+U can choose the wrong magnetic order, or give one to a crystal that really has none."], "structure": {"cell": {"a": 5.164, "b": 5.507, "c": 7.243, "alpha": 105.97, "beta": 106.98, "gamma": 99.2}, "sites": [["Li", "2i", 0.2816, 0.6418, 0.3021], ["Fe", "1a", 0, 0, 0], ["Fe", "1b", 0, 0, 0.5], ["S", "2i", 0.3202, 0.6411, 0.7486], ["O", "2i", 0.0815, 0.6437, 0.8236], ["O", "2i", 0.2898, 0.7794, 0.597], ["O", "2i", 0.3195, 0.3659, 0.6451], ["O", "2i", 0.4124, 0.2381, 0.0802], ["F", "2i", 0.1205, 0.9054, 0.2528]], "relaxed_in": "r²SCAN+U (U = 2.5 eV on Fe)", "starting_structure": "a calculated one from the Materials Project"}, "values": {"is_altermagnet": false, "largest_spin_moment_within_a_sphere_μB": 3.46}, "ground_state": {"method": "r²SCAN+U", "program": "dft", "energy_above_hull_meV_per_atom": 9, "magnetic_order": "antiferromagnetic"}, "notes_on_the_results": {"notes": ["It isn't an altermagnet, since a translation takes one spin's atoms to the other's, which makes the two spins' bands the same at every k-point. None of the orders that were searched is one."]}}